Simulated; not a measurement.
{"formula": "MnB2", "space_group": "Immm", "property": "electric field gradients and quadrupole couplings", "method": {"name": "r²SCAN", "program": "dft", "known_error": "In our tests on 74 crystals, none a known magnet or with a U, 83 quadrupole couplings lay typically 10% from the measured ones, but small ones can be far off, and in four salts with nearly degenerate d orbitals Fe's Mössbauer splittings were mostly 1.6 to 3 times too large."}, "notes": ["The gradients are for atoms at rest. Vzz is the tensor's principal value of largest size. A coupling is the size of eQVzz/h, for the isotope's tabulated quadrupole moment Q (Stone, IAEA, INDC(NDS)-0833, 2021). A site's number counts its element's sites in the structure's order.", "The gradients are those of the magnetic state, whose order, uneven filling of the orbitals or slight distortion can give a site a gradient or an asymmetry that the structure's symmetry forbids. Where it makes a site's atoms differ, the largest is given. An NQR line leaves out the hyperfine field of that order, which would split it.", "The remaining notes are on the crystal's structure and ground state.", "r²SCAN can give a metal moments that are too large, or that the real one lacks, and can choose the wrong order."], "caution": "Some of these results are doubtful; see the notes after them.", "structure": {"cell": {"a": 2.779, "b": 4.913, "c": 9.673}, "sites": [["Mn", "2a", 0, 0, 0], ["Mn", "4j", 0.5, 0, 0.3689], ["B", "4h", 0, 0.1812, 0.5], ["B", "8l", 0, 0.3186, 0.3212]], "relaxed_in": "r²SCAN", "starting_structure": "a calculated one from the Open Quantum Materials Database"}, "values": {"sites": {"Mn1": {"Vzz_1e21_V_per_m2": 1.31, "asymmetry": 0.32, "isotope": "55Mn", "quadrupole_coupling_size_MHz": 10.5, "highest_NQR_line_MHz": 3.08}, "Mn2": {"Vzz_1e21_V_per_m2": -7.01, "asymmetry": 0.97, "isotope": "55Mn", "quadrupole_coupling_size_MHz": 56.0, "highest_NQR_line_MHz": 14.9}, "B1": {"Vzz_1e21_V_per_m2": -0.48, "asymmetry": 0.58, "Vzz_axis": "along a", "isotope": "11B", "quadrupole_coupling_size_MHz": 0.469, "highest_NQR_line_MHz": 0.247}, "B2": {"Vzz_1e21_V_per_m2": -1.2, "asymmetry": 0.29, "Vzz_axis": "at 33° to its shortest bond (to B)", "isotope": "11B", "quadrupole_coupling_size_MHz": 1.17, "highest_NQR_line_MHz": 0.595}}}, "ground_state": {"method": "r²SCAN", "program": "dft", "energy_above_hull_meV_per_atom": 148, "magnetic_order": "ferromagnetic"}, "notes_on_the_results": {"notes": ["By Löwdin's projections, B1's p orbital along the axis of Vzz holds 0.95 electrons, and the two across it 0.85 each on average; B2's p orbital along the axis of Vzz holds 0.92 electrons, and the two across it 0.78 each on average. These counts move charge from anions to cations, so they compare only between sites with like neighbours, and to about 0.03 electron. In our tests an imbalance of under 0.2 electron followed the gradient poorly.", "At Mn1 and Mn2, a coarser mesh of k-points may change the gradient by up to a quarter, or by 0.04 × 10²¹ V/m² where it is small.", "Where the asymmetry is near 1, Vzz's sign and axis say little.", "The remaining notes are on the crystal's structure and ground state.", "Another structure of this formula, a measured one (COD 9015638) in space group P6/mmm, lies 144 meV per atom below the crystal."]}, "run_times": {"this_property": ["r²SCAN single point with electric field gradients, 2 runs (9 atoms, spin-polarised): 29 s (3,000 k-points) and 54 s (6,000 k-points) on 16 vCPUs (AMD EPYC).", "r²SCAN single point (9 atoms, 1,800 k-points, spin-polarised): 25 s on 16 vCPUs (AMD EPYC).", "Together these used 29 vCPU-minutes."]}}